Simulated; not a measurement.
{"formula": "Ag2Zn3", "space_group": "Immm", "property": "plasma frequency and Fermi velocity", "method": {"name": "r²SCAN", "program": "The DFT code and BoltzTraP2 26.3.1", "known_error": "In our tests on 28 metals, its plasma frequencies missed the measured ones by 13% in the median and were mostly too high, most of all in the magnets Fe and FeSn, at 1.7 and 2.6 times the measured."}, "notes": ["BoltzTraP2 interpolated the bands from 1163 irreducible k-points. The sums over the Fermi surface are at 300 K, without spin–orbit coupling. The plasma frequency is Drude's, unscreened. All electrons are taken to have one mean free path λ, which isn't calculated. Correlations that make electrons heavier are left out."], "structure": {"cell": {"a": 2.965, "b": 3.651, "c": 14.251}, "sites": [["Ag", "4i", 0, 0, 0.1926], ["Zn", "2a", 0, 0, 0], ["Zn", "4i", 0, 0, 0.4037]], "relaxed_in": "r²SCAN", "starting_structure": "a calculated one from the Alexandria database"}, "values": {"plasma_frequency_eV": 8.78, "rms_fermi_velocity_1e5_m_per_s": 13.2, "resistivity_times_mean_free_path_1e-16_ohm_m2": 8.84, "lowest_plasma_frequency_eV": 7.91, "highest_plasma_frequency_eV": 9.48, "resistivity_times_mean_free_path_along_best_axis_1e-16_ohm_m2": 7.89, "resistivity_times_mean_free_path_along_worst_axis_1e-16_ohm_m2": 10.8}, "ground_state": {"method": "r²SCAN", "program": "dft", "energy_above_hull_meV_per_atom": 46, "magnetic_order": "none"}, "notes_on_the_results": {"notes": ["The plasma frequency is 9.48 eV along b, 8.89 along a and 7.91 along c, with a root mean square of 8.78. On their own k-mesh, these sums have 0.26 states per eV and atom at the Fermi level.", "The resistivity times λ is 7.89 × 10⁻¹⁶ Ω m² along b, 8.33 along a and 10.8 along c, with a harmonic mean of 8.84.", "The remaining notes are on the crystal's structure and ground state.", "Another structure of this formula, one from Alexandria in space group C2/m, lies 14 meV per atom below the crystal."]}, "run_times": {"this_property": ["r²SCAN single point with band energies, 4 runs (5 atoms, 560 k-points): from 15 s (bands at 186 k-points) to 26 s (bands at 320 k-points) on 4 vCPUs (Intel Xeon), summing to 92 s.", "r²SCAN single point with band energies (5 atoms, 560 k-points, bands at 1,163 k-points): 7 s on 16 vCPUs (Intel Xeon).", "BoltzTraP2, band interpolation and Boltzmann transport, 3 runs (5 atoms, 4 bands): from 7 s (186 irreducible k-points) to 16 s (1,163 irreducible k-points) on 4 vCPUs (AMD EPYC), summing to 30 s.", "Together these used 10 vCPU-minutes."]}}